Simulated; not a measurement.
{"formula": "CrMnP2", "space_group": "Pmc2_1", "property": "altermagnetism and spin splitting", "method": {"name": "r²SCAN", "program": "The DFT code and BoltzTraP2 26.3.1", "known_error": "Its classing of a given order agreed with a second analysis for all 137 antiferromagnets in our tests, and r²SCAN overstated the largest splitting by 40% in the one metal that we set against photoemission (Yang et al., arXiv:2405.12575)."}, "notes": ["In the calculated order, spins are opposed in all of the Cr–Cr pairs at 2.74 Å and in all of the Mn–Mn pairs at 2.77 Å. The real crystal's pattern can be another.", "The remaining notes are on the crystal's structure and ground state.", "r²SCAN puts the magnetic metals Cr, Fe and Co too low in energy beside many of their compounds, so one that has been made can seem unstable, most of all where that element is among its competing phases.", "r²SCAN can give a metal moments that are too large, or that the real one lacks, and can choose the wrong order."], "values": {"is_altermagnet": true, "largest_spin_moment_within_a_sphere_μB": 3.0, "wave_type": "d", "mean_splitting_in_the_top_1_eV_of_filled_states_eV": 0.083, "mean_splitting_in_the_bottom_1_eV_of_empty_states_eV": 0.052, "largest_splitting_in_those_filled_states_eV": 0.439, "largest_spin_polarisation_of_a_current_percent": 20, "is_clearly_below_other_sorts_of_order": null, "best_other_order_less_best_altermagnet_meV_per_magnetic_atom": 13}, "structure": {"cell": {"a": 3.448, "b": 5.999, "c": 5.415}, "sites": [["Cr", "2a", 0, 0.037, 0], ["Mn", "2b", 0.5, 0.4525, 0.0216], ["P", "2a", 0, 0.3277, 0.3032], ["P", "2b", 0.5, 0.1755, 0.7117]], "relaxed_in": "r²SCAN", "starting_structure": "a calculated one from the Materials Project"}, "ground_state": {"method": "r²SCAN", "program": "dft", "energy_above_hull_meV_per_atom": 23, "magnetic_order": "antiferromagnetic"}, "notes_on_the_results": {"notes": ["It is an altermagnet, of d-wave type. No translation or inversion takes one spin's atoms to the other's, but a twofold screw rotation does. So the two spins' bands are split, with a sign that changes across two surfaces through Γ. Of the orders that were searched, the best that isn't an altermagnet lies 13 meV per Cr or Mn atom higher. An order that alternates from cell to cell is no altermagnet. For each of the 7 distinct ways to double the cell, the one that is most like this order was also run, with no atom moved from this order's own relaxed structure. The lowest of those, which alternates across the (011) planes, lies 29 meV per Cr or Mn atom higher. The energy that is given for the best other order counts the lowest of the doubled cells too.", "The splittings leave out spin–orbit coupling, and are between each band and the same band of the other spin at its k-point. A mean splitting is over a mesh of 1,009 k-points that is skewed to keep off the planes where symmetry allows no splitting. The largest splitting found in the top 1 eV of the filled states is 0.44 eV, between −0.40 and +0.04 eV from the Fermi level, at a point near k = (0.2, 0.22, 0.23). Bands are paired in order of energy, which understates a splitting where they cross. By BoltzTraP2, at 300 K and with one relaxation time for both spins, a current is polarised by up to 20%, one way along [0 2 3] and the other way along [0 2 −3]. Here k is in the reciprocal axes of the conventional cell.", "The remaining notes are on the crystal's structure and ground state.", "Another structure of this formula, one from the Materials Project in space group Pmc2_1 too, with much the same sites, lies 17 meV per atom below the crystal."]}, "run_times": {"this_property": ["r²SCAN single point with band energies (8 atoms, 770 k-points, bands at 504 k-points, spin-polarised): 31 s on 16 vCPUs (Intel Xeon).", "BoltzTraP2, band interpolation and Boltzmann transport for one spin (8 atoms, 6 bands, 501 irreducible k-points): 4 s on 16 vCPUs (AMD EPYC).", "r²SCAN single point, 8 runs (spin-polarised): from 11 s to 40 s (both of those: 16 atoms, 192 k-points) on 16 vCPUs, summing to 3.4 min.", "Together these used 64 vCPU-minutes."]}}